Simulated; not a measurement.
{"formula": "Ni2Cu3", "space_group": "R-3m", "property": "orbital make-up of the electronic states", "method": {"name": "r²SCAN, with Löwdin's projections of the states", "program": "our DFT code", "known_error": "In our tests on 61 crystals, our DFT code and VASP agreed within 0.05 eV on a centre and 1 point on a share nine times in ten, but another choice of orbitals often changes a share by 10 to 60% of itself, and typically moves a centre by 0.1 eV, or by 0.3 for an early metal's d and 0.7 for a metal's p."}, "notes": ["Our DFT code projects the states on free atoms' orbitals, made orthogonal by Löwdin's method, and our own script averages over energy, so counts and shares are approximate.", "A shell's centre is the mean energy of the middle 80% of its filled states, over all its element's atoms, and its marks are the means around their 10% and 90% points. Its count includes its share of the bonds, so a formally empty shell has one too.", "Energies are from the Fermi level, and states are counted down to −12 eV. A shell may have gaps between its marks, so its centre is a mean and needn't be a level. Weight in a distant band can pull a mark far out, and the centre too.", "Densities of states are of both spins, and are converged to about 5%, except beside narrow peaks and in dips. Those at the Fermi level are averaged over about 0.1 eV, so beside a steep edge they take in its tail.", "The rest of the states lies in shells that aren't named, such as most elements' outer s, or in no orbital, as between the atoms. Most metals' empty p shells aren't projected on, so their neighbours' counts and shares take in part of that weight."], "caution": "The crystal's structure or ground state is in some doubt; see the notes after the results.", "structure": {"cell": {"a": 2.489, "c": 30.677}, "sites": [["Ni", "6c", 0, 0, 0.3998], ["Cu", "3a", 0, 0, 0], ["Cu", "6c", 0, 0, 0.2006]], "relaxed_in": "r²SCAN", "starting_structure": "a calculated one from the Alexandria database"}, "values": {"filled_shells": {"Ni 3d": {"electrons_per_atom": 8.9, "centre_eV": -1.71, "lower_mark_eV": -3.8, "upper_mark_eV": -0.5}, "Cu 3d": {"electrons_per_atom": 9.8, "centre_eV": -2.98, "lower_mark_eV": -4.6, "upper_mark_eV": -1.4}}, "states_at_the_fermi_level_per_eV_per_atom": 0.53, "mean_states_per_eV_per_atom_in_ranges_from_the_fermi_level": {"−1.5 to 0 eV": 1.7, "−0.3 to 0 eV": 0.8, "0 to 0.3 eV": 0.51, "0 to 1.5 eV": 0.38}, "shares_at_the_fermi_level_percent": {"Ni 3d": 68, "Cu 3d": 12, "the rest": 21}, "states_at_the_fermi_level_per_eV_per_atom_of_its_element": {"Ni 3d": 0.9, "Cu 3d": 0.1}}, "ground_state": {"method": "r²SCAN", "program": "our DFT code", "energy_above_hull_meV_per_atom": 29, "magnetic_order": "ferromagnetic", "kind_of_order_is_decided_in_this_method": false}, "notes_on_the_results": {"notes": ["Within 1.5 eV of the Fermi level the density of states, per eV and atom and averaged over about 0.1 eV, is highest (2.33) at −0.80 eV. Within 1.5 eV of the Fermi level it is lowest (0.28) at the upper end of that range.", "The remaining notes are on the crystal's structure and ground state.", "The magnetic order is undecided, since the lowest states are too close to rank with confidence. DFT often gives a metal weak moments that the real one lacks, so this one's may not be real."]}, "run_times": {"this_property": ["Our DFT code, r²SCAN single point with density of states (5 atoms, 16×16×16 k-mesh, 30×30×30 k-mesh for the density of states, spin-polarised): 89 s on 16 vCPUs (AMD EPYC)."]}}